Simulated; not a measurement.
{"formula": "Cs3KCd2Cl8", "space_group": "P-3m1", "property": "relaxed structure and formation energy", "method": {"name": "r²SCAN+rVV10", "program": "dft"}, "notes": ["A learned potential took the relaxation's first steps, and DFT finished it. No distortion of lower symmetry was looked for, except any that an order of spins or orbitals brings, so the crystal may be unstable against one.", "The hull is built from a list of measured and predicted phases of these elements, in the same method. Most of those were relaxed by a learned potential and then loosely by DFT, which in a few left the potential's cell as it was.", "A label such as Cs1 counts that element's sites, in the structure's order.", "The formation energy is relative to bcc Cs, bcc K, hcp Cd and Cl₂ molecules.", "Our list of phases has no other structure of this formula, so none was compared.", "The gap of a halide in r²SCAN+rVV10 is typically 25 to 35% too narrow, by our tests."], "structure": {"cell": {"a": 7.556, "c": 9.859}, "sites": [["Cs", "1a", 0, 0, 0], ["Cs", "2d", "1/3", "2/3", 0.3918], ["K", "1b", 0, 0, 0.5], ["Cd", "2d", "1/3", "2/3", 0.8172], ["Cl", "2d", "1/3", "2/3", 0.0601], ["Cl", "6i", 0.1667, 0.8333, 0.6981]], "relaxed_in": "r²SCAN+rVV10", "before_relaxation": {"source": "a calculated one from the Alexandria database", "space_group": "P-3m1", "cell": {"a": 7.922, "c": 9.989}, "sites": [["Cs", "1a", 0, 0, 0], ["Cs", "2d", "1/3", "2/3", 0.3802], ["K", "1b", 0, 0, 0.5], ["Cd", "2d", "1/3", "2/3", 0.8045], ["Cl", "2d", "1/3", "2/3", 0.0475], ["Cl", "6i", 0.1693, 0.8307, 0.6939]]}}, "values": {"formation_energy_eV_per_atom": -1.919, "energy_above_hull_meV_per_atom": 79, "cohesive_energy_eV_per_atom": 3.09, "band_gap_eV": 4.71, "gap_is_direct": true, "least_direct_gap_eV": 4.71, "density_g_per_cm3": 3.22, "volume_Å3_per_atom": 34.82, "magnetic_order": "none", "dimensions_of_bonding": 3, "is_polar": false, "nearest_neighbours_Å": {"Cd–Cl": 2.39, "K–Cl": 2.93, "Cs–Cl": 3.27}, "neighbours": {"Cs1": "12 Cl (6 at 3.69 and 6 at 4.40 Å) [CsCl₁₂ icosahedron]", "Cs2": "10 Cl (1 at 3.27, 3 at 3.73 and 6 at 3.88 Å)", "K": "6 Cl at 2.93 Å [KCl₆ octahedron, angles 80 to 100°]", "Cd": "4 Cl (1 at 2.39 and 3 at 2.48 Å) [CdCl₄ tetrahedron, angles 99 to 118°]", "Cl1": "1 Cd at 2.39 Å and 4 Cs (1 at 3.27 and 3 at 4.40 Å)", "Cl2": "1 Cd at 2.48 Å, 1 K at 2.93 Å and 4 Cs (1 at 3.69, 1 at 3.73 and 2 at 3.88 Å)"}, "lowest_mixture_of_other_formulas": [{"formula": "Cs4Cd3Cl10", "space_group": "I4/mmm", "share_of_atoms": 0.607, "formation_energy_eV_per_atom": -1.925, "structure_is_from": "Alexandria"}, {"formula": "Cs3KCdCl6", "space_group": "R-3c", "share_of_atoms": 0.262, "formation_energy_eV_per_atom": -2.127, "structure_is_by_analogy": true}, {"formula": "K4CdCl6", "space_group": "R-3c", "share_of_atoms": 0.131, "formation_energy_eV_per_atom": -2.081, "structure_is_from": "the Materials Project"}], "energy_above_that_mixture_meV_per_atom": 79}, "notes_on_the_results": {"notes": ["No moments survive from a start with parallel spins.", "The band gap is direct, at Γ."], "on_the_method": {"known_error": "On compounds with a large volume per atom in our tests, it missed measured formation enthalpies by 0.06 eV per atom and volumes by 1.7% on average. Its competing phases and elements may have used any of our builds. Put on one zero, their energies agreed within 0.13 meV per atom in nine of ten, but about one magnetic run in fifty ended in another state."}}, "run_times": {"relaxation_and_ground_state": ["The learned potential PET-MAD, first guess at the structure, which DFT may not use (14 atoms): 12 s on 4 vCPUs (Intel Xeon).", "r²SCAN+rVV10 single point, 2 runs (14 atoms): 16 s (100 k-points) and 23 s (18 k-points, spin-polarised) on 4 vCPUs (Intel Xeon).", "r²SCAN+rVV10 relaxation (14 atoms, 18 k-points, 7 steps): 36 s on 4 vCPUs (Intel Xeon).", "r²SCAN+rVV10 single point with band energies (14 atoms, 18 k-points, bands at 24 k-points): 13 s on 16 vCPUs (Intel Xeon).", "r²SCAN+rVV10 single point with band energies (14 atoms, 18 k-points, bands at 3 k-points): 15 s on 4 vCPUs (Intel Xeon).", "Together these used 10 vCPU-minutes."]}}